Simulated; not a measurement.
{"formula": "CaV0.25Al1.75O4", "space_group": "Pnma", "property": "random alloy", "of": {"alloy": "Ca(V1-xAlx)2O4", "x": 0.875}, "method": {"name": "r²SCAN+U (U = 1 eV on V) on a special quasirandom cell of 56 atoms, at 0 K and without the entropy of mixing; the gap is HSE06's without spin–orbit coupling, from that cell's highest filled level to its lowest empty one", "program": "The DFT code, and icet 4.0 for the arrangement", "known_error": "In our tests on seven magnetic oxides of Ti or V, HSE06's gap was 0.9 to 2.2 eV wider than the measured one."}, "notes": ["The gap is that of one small arrangement, whose outermost levels may lie on a few atoms, so it can differ in a larger cell.", "In our tests two codes' mixing energies differed by up to 1.3 meV per atom, which here would be 0.04 eV in the interaction parameter.", "r²SCAN+U can choose the wrong magnetic order for an end member, or give one to a crystal that really has none.", "The cell holds only 2 V atoms, so it is a rough stand-in for a random alloy.", "The distances are means over each shared site's 6 nearest atoms.", "V could take 2 kinds of site, and which it prefers wasn't sought.", "The formation energy is relative to fcc Ca, fcc Al, V's fitted energy and O₂'s fitted energy."], "values": {"band_gap_eV": 3.2, "mixing_energy_meV_per_atom": 6.9, "interaction_parameter_eV_per_shared_site": 0.22, "formation_energy_eV_per_atom": -3.302, "net_spin_moment_μB_per_atom": null, "mean_sizes_of_spin_moments_in_atomic_spheres_μB": {"V": 1.5}, "density_g_per_cm3": 4.07, "volume_Å3_per_atom": 9.56, "volume_above_vegards_law_percent": 0.1, "mean_nearest_neighbour_distances_Å": {"V–O": 2.02, "Al–O": 1.94}}, "structure": {"cell": {"a": 8.942, "b": 2.894, "c": 10.346}, "sites": [["Ca", "4c", 0.2428, 0.25, 0.1552], [{"V": 0.125, "Al": 0.875}, "4c", 0.0628, 0.25, 0.3889], [{"V": 0.125, "Al": 0.875}, "4c", 0.0811, 0.25, 0.8967], ["O", "4c", 0.0774, 0.25, 0.5719], ["O", "4c", 0.2954, 0.25, 0.8455], ["O", "4c", 0.3857, 0.25, 0.5202], ["O", "4c", 0.4747, 0.25, 0.2839]], "relaxed_in": "r²SCAN+U", "starting_structure": "one between the relaxed CaV2O4 and CaAl2O4, both begun in the structure of CaV2O4, which is a measured one from the Crystallography Open Database"}, "ground_state": {"method": "r²SCAN+U", "program": "dft", "energy_above_hull_meV_per_atom": 35}, "notes_on_the_results": {"notes": ["Among measured and predicted phases the hull is of CaAl2O4 (P2_1/m) and CaV2O4 (P2_1/c), and lies 28 meV per atom below the end members in this structure, from which the mixing energy is taken.", "The cell's spins were started in the antiferromagnetic order that was found for CaV2O4, with its ions' orbitals filled as in the end members. No other start was tried, so a lower state may exist, and a real alloy's spins may be disordered. The mixing energy is taken from each end member's own lowest state, which for CaAl2O4 has no moments.", "The cell's net moment of 0.07 μB per atom doesn't count as a value, since it depends on how this one arrangement shares the atoms between the two directions of spin.", "The structure is the supercell's average, in CaV2O4's symmetry, and the atoms lie up to 0.10 Å from its sites. A learned potential took the relaxation's first steps, and DFT finished it."]}, "run_times": {"this_property": ["The learned potential PET-OMat, first guess at the structure, which DFT may not use (28 atoms): 9 s on 4 vCPUs (Intel Xeon).", "r²SCAN+U single point, 123 runs (spin-polarised): from 12 s (28 atoms, 32 k-points) to 2.2 min (28 atoms, 56 k-points, light settings) on 16 vCPUs (AMD EPYC), summing to 84 min.", "r²SCAN+U single point, 7 runs (28 atoms): from 11 s (56 k-points, light settings) to 5.2 min (128 k-points, spin-polarised) on 4 vCPUs, summing to 11 min.", "r²SCAN+U single point, 4 runs (spin-polarised): from 4 s (28 atoms, 40 k-points) to 5 s (56 atoms, 72 k-points) on one H100 GPU, summing to 19 s.", "r²SCAN+U search for the lowest filling of the orbitals, 4 runs (spin-polarised, light settings): from 99 s (56 atoms, 4 k-points) to 5.2 min (28 atoms, 10 k-points) on 4 vCPUs, summing to 14 min.", "r²SCAN+U relaxation, 15 runs (spin-polarised): from 25 s (28 atoms, 144 k-points, 2 steps) to 2.9 min (56 atoms, 45 k-points, 9 steps) on 16 vCPUs, summing to 23 min.", "r²SCAN+U relaxation, 2 runs (spin-polarised): 2.5 min (56 atoms, 16 k-points, 10 steps) and 3.4 min (28 atoms, 40 k-points, 9 steps) on 4 vCPUs.", "r²SCAN+U single point, 2 runs (28 atoms, 56 k-points, spin-polarised, light settings): 64 to 85 s each on 16 vCPUs (AMD EPYC).", "r²SCAN+U single point with band energies, 3 runs (56 atoms, 72 k-points, spin-polarised): from 70 s (bands at 19 k-points) to 2.2 min (bands at 69 k-points) on 16 vCPUs (AMD EPYC), summing to 5.0 min.", "The learned potential PET-MAD, first guess at the structure, which DFT may not use (56 atoms): 30 s on 4 vCPUs (AMD EPYC).", "r²SCAN single point, 4 runs: from 10 s (28 atoms, 162 k-points) to 17 s (56 atoms, 24 k-points, spin-polarised) on 16 vCPUs (AMD EPYC), summing to 59 s.", "r²SCAN relaxation, 3 runs (56 atoms): from 10 s (12 k-points, 2 steps) to 21 s (24 k-points, 7 steps) on 16 vCPUs (AMD EPYC), summing to 46 s.", "r²SCAN single point with band energies, 2 runs (28 atoms, 162 k-points): 9 s (bands at 4 k-points) and 15 s (bands at 78 k-points) on 16 vCPUs (AMD EPYC).", "The learned potential PET-OMat, relaxations of the shaken end members, with the choice of their supercell (56 atoms): 62 s on 4 vCPUs (AMD EPYC).", "icet and the learned potential PET-OMat, search for a special quasirandom structure, and its relaxation to start DFT from (56 atoms): 36 s on 4 vCPUs (Intel Xeon).", "r²SCAN+U relaxation, unconverged (56 atoms, 18 k-points, spin-polarised, 6 steps): 2.0 min on 16 vCPUs (AMD EPYC).", "r²SCAN+U relaxation (56 atoms, 18 k-points, spin-polarised, 5 steps): 74 s on 16 vCPUs (AMD EPYC).", "r²SCAN+U single point (56 atoms, 84 k-points, spin-polarised): 3.0 min on 16 vCPUs (AMD EPYC).", "r²SCAN+U single point with band energies, 2 runs (56 atoms, 84 k-points, spin-polarised): 3.7 min (bands at 44 k-points) and 4.5 min (bands at 76 k-points) on 16 vCPUs (AMD EPYC).", "HSE06 single point with band energies (56 atoms, 12 k-points, bands at 2 k-points, spin-polarised): 3.3 min on 16 vCPUs (AMD EPYC).", "Together these used 38 vCPU-hours and 19 s of an H100.", "Its runs, timed or not, include those on its pure end members."]}}